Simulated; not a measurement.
{"formula": "SmTe2", "space_group": "P4/nmm", "property": "orbital make-up of the electronic states", "method": {"name": "r²SCAN+rVV10, with Löwdin's projections of the states", "program": "our DFT code", "known_error": "In our tests on 61 crystals, our DFT code and VASP agreed within 0.05 eV on a centre and 1 point on a share nine times in ten, but another choice of orbitals often changes a share by 10 to 60% of itself, and typically moves a centre by 0.1 eV, or by 0.3 for an early metal's d and 0.7 for a metal's p."}, "notes": ["Our DFT code projects the states on free atoms' orbitals, made orthogonal by Löwdin's method, and our own script averages over energy, so counts and shares are approximate.", "A shell's centre is the mean energy of the middle 80% of its filled states, over all its element's atoms, and its marks are the means around their 10% and 90% points. Its count includes its share of the bonds, so a formally empty shell has one too.", "Energies are from the Fermi level, and states are counted down to −17 eV. A shell may have gaps between its marks, so its centre is a mean and needn't be a level. Weight in a distant band can pull a mark far out, and the centre too.", "Densities of states are of both spins, and are converged to about 5%, except beside narrow peaks and in dips. Those at the Fermi level are averaged over about 0.1 eV, so beside a steep edge they take in its tail.", "The rest of the states lies in shells that aren't named, such as most elements' outer s, or in no orbital, as between the atoms. Most metals' empty p shells aren't projected on, so their neighbours' counts and shares take in part of that weight.", "The d shell of Sm is wide enough to take in part of the neighbours' states, so its weight in the filled states and at the Fermi level can be too high.", "These states are calculated without spin–orbit coupling, which would split Te 5p.", "The remaining notes are on the crystal's structure and ground state.", "Sm is calculated as trivalent, with its 4f electrons held in the core, so their moment and levels are left out. Its PAW file is pslibrary's, regenerated with an added f projector that was set by agreement with VASP.", "The ground state's values with spin–orbit coupling are our DFT code's without it, plus the changes that VASP finds in r²SCAN, since our DFT code can't add it with our PAW files that hold 4f electrons in the core."], "structure": {"origin_choice": 2, "cell": {"a": 4.466, "c": 8.971}, "sites": [["Sm", "2c", 0.25, 0.25, 0.2708], ["Te", "2a", 0.75, 0.25, 0], ["Te", "2c", 0.25, 0.25, 0.6299]], "relaxed_in": "r²SCAN+rVV10", "starting_structure": "a calculated one from the Materials Project"}, "values": {"filled_shells": {"Sm 5d": {"electrons_per_atom": 2.0, "centre_eV": null, "lower_mark_eV": null, "upper_mark_eV": -1.7}, "Te 5s": {"electrons_per_atom": 1.8, "centre_eV": -11.61, "lower_mark_eV": -13.2, "upper_mark_eV": -9.0}, "Te 5p": {"electrons_per_atom": 4.4, "centre_eV": -3.27, "lower_mark_eV": -5.5, "upper_mark_eV": -1.4}}, "states_at_the_fermi_level_per_eV_per_atom": 0.18, "mean_states_per_eV_per_atom_in_ranges_from_the_fermi_level": {"−1.5 to 0 eV": 0.26, "−0.3 to 0 eV": 0.16, "0 to 0.3 eV": 0.19, "0 to 1.5 eV": 0.31}, "shares_at_the_fermi_level_percent": {"Te 5p": 69, "Sm 5d": 23, "Te 5s": 4, "the rest": 4}, "states_at_the_fermi_level_per_eV_per_atom_of_its_element": {"Sm 5d": 0.12, "Te 5s": 0.011, "Te 5p": 0.18}}, "ground_state": {"method": "r²SCAN+rVV10", "program": "our DFT code", "energy_above_hull_meV_per_atom": 16, "magnetic_order_without_4f_moments": "none"}, "notes_on_the_results": {"notes": ["Part of Sm 5d lies far down, among the s bands, which pull its lower mark down to −9.8 eV, and can pull its centre too, which comes out at −3.58 eV, so neither is given as a value.", "Within 1.5 eV of the Fermi level the density of states, per eV and atom and averaged over about 0.1 eV, is highest (0.80) at the upper end of that range. Within 1.5 eV of the Fermi level it is lowest (0.15) at −0.35 eV."]}, "run_times": {"this_property": ["Our DFT code, r²SCAN+rVV10 single point with density of states (6 atoms, 256 k-points, 1,800-point k-mesh for the density of states): 15 s on 16 vCPUs (AMD EPYC)."]}}